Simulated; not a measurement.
{"formula": "In6SnBr8", "space_group": "R-3", "property": "orbital make-up of the electronic states", "method": {"name": "r²SCAN+rVV10, with Löwdin's projections of the states", "program": "our DFT code", "known_error": "In our tests on 61 crystals, our DFT code and VASP agreed within 0.05 eV on a centre and 1 point on a share nine times in ten, but another choice of orbitals often changes a share by 10 to 60% of itself, and typically moves a centre by 0.1 eV, or by 0.3 for an early metal's d and 0.7 for a metal's p."}, "notes": ["Our DFT code projects the states on free atoms' orbitals, made orthogonal by Löwdin's method, and our own script averages over energy, so counts and shares are approximate.", "A shell's centre is the mean energy of the middle 80% of its filled states, over all its element's atoms, and its marks are the means around their 10% and 90% points. Its count includes its share of the bonds, so a formally empty shell has one too.", "Energies are from the valence-band top, and states are counted down to −17 eV. A shell may have gaps between its marks, so its centre is a mean and needn't be a level. Weight in a distant band can pull a mark far out, and the centre too.", "The shares of the highest filled and the lowest empty state are means over any states that are degenerate with them. Those within 0.3 eV can differ, since a flatter band nearby can outweigh that state.", "The rest of the states lies in shells that aren't named, such as most elements' outer s, or in no orbital, as between the atoms.", "These states are calculated without spin–orbit coupling, which would split Br 4p, In 5p and Sn 5p.", "The remaining notes are on the crystal's structure and ground state.", "The gap of a halide in r²SCAN+rVV10 is typically 25 to 35% too narrow, by our tests."], "structure": {"cell": {"a": 9.854, "c": 18.623}, "sites": [["In", "18f", 0.0204, 0.403, 0.9215], ["Sn", "3a", 0, 0, 0], ["Br", "6c", 0, 0, 0.3034], ["Br", "18f", 0.0083, 0.7583, 0.9102]], "relaxed_in": "r²SCAN+rVV10", "starting_structure": "a calculated one from the Alexandria database"}, "values": {"filled_shells": {"In 5s": {"electrons_per_atom": 1.9, "centre_eV": -2.61, "lower_mark_eV": -5.0, "upper_mark_eV": -0.3}, "In 5p": {"electrons_per_atom": 0.9, "centre_eV": null, "lower_mark_eV": null, "upper_mark_eV": -0.9}, "Sn 5s": {"electrons_per_atom": 1.9, "centre_eV": -5.18, "lower_mark_eV": -7.4, "upper_mark_eV": -0.3}, "Sn 5p": {"electrons_per_atom": 1.5, "centre_eV": null, "lower_mark_eV": null, "upper_mark_eV": -2.0}, "Br 4p": {"electrons_per_atom": 5.3, "centre_eV": -2.6, "lower_mark_eV": -4.4, "upper_mark_eV": -1.0}}, "shares_within_0.3_eV_of_the_valence_band_top_percent": {"Br 4p": 49, "In 5s": 33, "Sn 5s": 9, "In 5p": 6, "Sn 5p": 1, "the rest": 2}, "shares_within_0.3_eV_of_the_conduction_band_bottom_percent": {"In 5p": 63, "Sn 5p": 16, "Br 4p": 8, "In 5s": 2, "the rest": 11}, "shares_of_the_highest_filled_state_percent": {"Br 4p": 49, "In 5s": 35, "Sn 5s": 12, "In 5p": 3, "the rest": 1}, "shares_of_the_lowest_empty_state_percent": {"In 5p": 66, "Sn 5p": 15, "Br 4p": 6, "In 5s": 1, "Sn 5s": 1, "the rest": 12}}, "ground_state": {"method": "r²SCAN+rVV10", "program": "our DFT code", "energy_above_hull_meV_per_atom": 60, "magnetic_order": "none"}, "notes_on_the_results": {"notes": ["Part of In 5p lies far down, among the s bands, which pull its lower mark down to −14.8 eV, and can pull its centre too, which comes out at −4.28 eV, so neither is given as a value.", "Part of Sn 5p lies far down, among the s bands, which pull its lower mark down to −14.3 eV, and can pull its centre too, which comes out at −4.70 eV, so neither is given as a value."]}, "run_times": {"this_property": ["Our DFT code, r²SCAN+rVV10 single point with density of states (15 atoms, 4×4×4 k-mesh, 7×7×7 k-mesh for the density of states): 63 s on 16 vCPUs (Intel Xeon)."]}}